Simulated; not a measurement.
{"title": "Co-reactant's ligand exchange, on α-cristobalite SiO₂(101) with 4.9 single silanols per nm²: first VO(OiPr)₃ binds at O–H and loses OiPr as iPrOH; and in this step H₂O replaces the grafted group's OiPr with OH, releasing iPrOH", "sort": "co-reactant's ligand exchange", "process": "Steps of this sort occur in a co-reactant's half-cycle of atomic layer deposition. These molecules and this surface are one of many combinations that were calculated for comparison, and need not be a working process.", "equation": "O–VO(OiPr)₂* + H₂O → O–VO(OH)(OiPr)* + iPrOH", "notation": "A star marks what is bound to the surface. The atoms before a grafted atom count the surface's hydrogens that its ligands have taken, and it may be bonded to more. OiPr is isopropoxo.", "surface": "α-cristobalite SiO₂(101) with 4.9 single silanols per nm², carrying the product of O–H* + VO(OiPr)₃ → O–VO(OiPr)₂* + iPrOH. As first prepared, its V atom was bonded to one O of the face's own", "molecules": ["VO(OiPr)₃, triisopropoxooxovanadium", "H₂O, water", "iPrOH, isopropanol"], "series": [{"series": "on α-cristobalite SiO₂(101) with 4.9 single silanols per nm²: first VOL₃ binds at O–H and loses L as HL; and in this step H₂O replaces the grafted group's L with OH, releasing HL", "what_changes": "the ligand L", "here": "OiPr"}, {"series": "on α-cristobalite SiO₂(101) with 4.9 single silanols per nm²: first VO(OiPr)₃ binds at O–H and loses OiPr as iPrOH; and in this step H₂O replaces the grafted group's OiPr with OH, releasing iPrOH, with or without a helper, whose own adsorption counts in energies from the gas", "what_changes": "the helping molecule", "here": "none"}], "method": {"slab": "The slab was cut from the bulk crystal, with two sheets of tetrahedra. Its lowest layers are held at the bulk's places, and their cut bonds are capped with H. Its top was annealed with the learned potential PET-MAD-S 1.6, and r²SCAN+rVV10 then chose among several forms. The cell has r²SCAN+rVV10's own lattice constants. For this record DFT relaxed all but the 40 held atoms of the slab's 135 (VSi₃₂C₆H₂₉O₆₇), in a periodic cell of 12.86 by 12.86 Å at 99° (1.63 nm²) that is 25 Å high.", "dft": "Plane-wave PAW DFT in our DFT code, with a cutoff of 540 eV (around which the plane waves fade out), the Γ point alone, Gaussian smearing of 0.01 eV and a dipole correction. Each gas is one molecule in a box, at the same cutoff. Structures were converged on r²SCAN+rVV10's own forces, to 0.03 eV/Å unless a doubt says otherwise, by our optimiser, in which a learned potential only chooses the next point. Each energy is then a single point with a search for lower electronic states, magnetic ones included. The values in HSE06-D3(BJ), rev-vdW-DF2, RPBE and ωB97M-V are such single points on r²SCAN+rVV10's structures, and not those methods' own minima or saddles. RPBE has no dispersion term, so can put a state that dispersion binds, as it does a large adsorbed molecule, far too high. The values on a finer k-mesh are single points on the same structures. VASP 6.6.1 repeated r²SCAN+rVV10's single points, with its own PAW datasets and a cutoff of 600 eV.", "search": "Paths were searched with the potential PET-MAD (PET-MAD-S 1.6, learned from r²SCAN without spin), with D3(BJ) added. From 5 choices of reacting atoms it relaxed 249 poses with the bonds half made, tried to climb from 33 of them to saddles, and drove the bonds from 20 other starts, and found 51 paths, repeats included. The choices were of these sorts: at the grafted V, with the molecule's hydrogen going straight to the OiPr; at the grafted V, with the molecule's proton passed on by an OH bonded to one Si. A second learned potential made 169 further searches for saddles and relaxed 200 poses of the adsorbed gas. The path that is given began as the second potential's proposal. 10 of the lowest paths were then tried in DFT. The record gives one that runs downhill from the gas if there is one, and otherwise the lowest, preferring those without side reactions. Each saddle has a negative curvature in DFT, and was followed down on both sides. A lower path, or another reaction altogether, may exist. Any barrier between the gas and the path's start wasn't searched for in DFT.", "clusters": "A value “on a cluster” is the slab's in ωB97M-V, plus the named method's less ωB97M-V's on C3H15O6SiV, which is cut from each structure around the reacting atoms, with H on its 5 cut bonds. A gas is its own cluster. Those runs are our DFT code's, all-electron and scalar-relativistic, with the functionals in x2c-TZVPPall with added diffuse functions, and with no counterpoise correction. CCSD(T) is on restricted Hartree–Fock orbitals, with a frozen core and frozen natural orbitals, in x2c-TZVPPall, and MP2 adds the step to x2c-QZVPPall with diffuse functions, without extrapolating. Whatever the cluster leaves out, such as most of a molecule's binding by dispersion, stays the hybrid's. As a test of the cut, the change from r²SCAN+rVV10 to ωB97M-V in the barrier differs by 0.10 eV between cluster and slab, or 15% of that value.", "zero_point_terms": "They are harmonic, from the vibrations of 13 atoms at and around the reacting bonds, with all the others held. Each is for r²SCAN+rVV10's own states, and needn't suit a method whose value is between others. None is given for a value whose free molecule isn't wholly among those atoms.", "warnings": "The optimiser's points go through the program's interface for dynamics, which can warn of a trajectory's energy whenever the search jumps to an unrelated structure. A real change of electronic state at a given structure shows against its single point, and is then listed as a doubt."}, "known_errors": ["This sort of step missed our check against measurements. Against 4 measured apparent activation energies, of silanes with silica's OH and of water with Al–CH₃, with zero-point terms added, r²SCAN+rVV10 was off by 0.27 eV on average (31% of their mean size), and too low in 2. On the same structures the error was 0.26 eV (30%) in HSE06-D3(BJ), 0.28 eV (33%) in rev-vdW-DF2, 0.48 eV (56%) in RPBE. Of 5 differences over 0.3 eV between those cases, r²SCAN+rVV10 had the right sign in 3, and was off by 0.45 eV (55%) on average. One reference was measured in supercritical CO₂, and one is our slope through two measured rates. No barrier of a metal precursor, or on a nitride, was checked. As a rough test of energies, one molecule's ligand exchanges in r²SCAN+rVV10 released this share of a whole cycle's measured heat, which includes the film's condensation: 72% for Al₂O₃.", "In 97 random steps of this kind, searched with one potential, a second search with twice the tries found a path more than 0.1 eV lower, or one with no barrier, in 16, where barriers averaged 0.9 eV. Three slower ones hadn't ended, and neither search can find a mechanism that wasn't among its routes.", "On our structures, mostly of non-metals, VASP's single points repeated 133 of r²SCAN+rVV10's barriers to 0.008 eV on average (1% of their mean size), and 159 reaction energies to 0.012 eV (1%). A finer k-mesh moved such values by under 0.01 eV on average (under 1%), and by 0.17 eV at most.", "Energies are electronic ones, extrapolated to no smearing, with no zero-point, thermal or entropy terms and no spin–orbit coupling. They hold for this slab and coverage, and the slab's size wasn't varied for this case."], "reacting_bonds": {"site_and_mechanism": "at the grafted V, with the molecule's proton passed on by an OH bonded to one Si", "bonds_to_form": ["V112–O136", "H137–O104", "H108–O128"], "bonds_to_break": ["O136–H137", "O104–H108"], "bonds_free_to_break_or_stay": ["V112–O128"]}, "outcome": "One saddle was found on the path. The path's largest rise is from the adsorbed complex to the products apart.", "values": [{"quantity": "barrier", "definition": "The energy of the saddle less that of the adsorbed complex. The path itself starts 0.27 eV above the latter, and no barrier between those two was calculated.", "eV": {"r²SCAN+rVV10": 0.64, "CCSD(T) on a cluster": null, "HSE06-D3(BJ)": 0.83, "rev-vdW-DF2": 0.7, "RPBE": 1.13, "ωB97M-V": 0.79, "r²SCAN+rVV10 on a finer k-mesh": 0.64, "r²SCAN+rVV10 in VASP": 0.63}, "agreement": "The slab's 4 methods with dispersion span 0.19 eV, or 30% of r²SCAN+rVV10's value.", "zero_point_term_to_add_eV": {"r²SCAN+rVV10": -0.07}}, {"quantity": "saddle's energy from the gas", "definition": "The energy of the saddle less that of the reactants apart. It's negative where the saddle lies below the gas's level.", "eV": {"r²SCAN+rVV10": -0.05, "CCSD(T) on a cluster": null, "HSE06-D3(BJ)": 0.14, "rev-vdW-DF2": 0.04, "RPBE": 0.78, "ωB97M-V": 0.12, "r²SCAN+rVV10 on a finer k-mesh": -0.05, "r²SCAN+rVV10 in VASP": -0.07}, "agreement": "The slab's 4 methods with dispersion disagree on the sign, and span 0.19 eV. RPBE, without dispersion, has the opposite sign to r²SCAN+rVV10.", "zero_point_term_to_add_eV": {"r²SCAN+rVV10": 0.04}}, {"quantity": "reverse barrier", "definition": "The energy of the saddle less that of the path's end.", "eV": {"r²SCAN+rVV10": 0.43, "CCSD(T) on a cluster": null, "HSE06-D3(BJ)": 0.64, "rev-vdW-DF2": 0.51, "RPBE": 0.89, "ωB97M-V": 0.62, "r²SCAN+rVV10 on a finer k-mesh": 0.43, "r²SCAN+rVV10 in VASP": 0.43}, "agreement": "The slab's 4 methods with dispersion span 0.21 eV, or 49% of r²SCAN+rVV10's value.", "zero_point_term_to_add_eV": {"r²SCAN+rVV10": -0.09}}, {"quantity": "largest rise", "definition": "Each method's own largest rise from one state to a later one, between the reactants and the products, among the states that it calculated. In r²SCAN+rVV10 it's from the adsorbed complex to the products apart.", "eV": {"r²SCAN+rVV10": 1.06, "CCSD(T) on a cluster": null, "HSE06-D3(BJ)": 1.02, "rev-vdW-DF2": 0.99, "RPBE": 1.13, "ωB97M-V": 1.0, "r²SCAN+rVV10 on a finer k-mesh": 1.06, "r²SCAN+rVV10 in VASP": 1.07}, "agreement": "The slab's 4 methods with dispersion span 0.07 eV, or 7% of r²SCAN+rVV10's value."}, {"quantity": "adsorption energy", "definition": "The energy of the adsorbed complex less that of the reactants apart. It's negative where the gas binds, before it reacts. Only places near the reacting sites were searched.", "eV": {"r²SCAN+rVV10": -0.69, "CCSD(T) on a cluster": null, "HSE06-D3(BJ)": -0.69, "rev-vdW-DF2": -0.66, "RPBE": -0.35, "ωB97M-V": -0.67, "r²SCAN+rVV10 on a finer k-mesh": -0.69, "r²SCAN+rVV10 in VASP": -0.7}, "agreement": "The slab's 4 methods with dispersion agree on the sign, and span 0.03 eV, or 4% of r²SCAN+rVV10's value. RPBE, without dispersion, has the same sign as r²SCAN+rVV10.", "zero_point_term_to_add_eV": {"r²SCAN+rVV10": 0.11}}, {"quantity": "reaction energy", "definition": "The energy of the products apart less that of the reactants apart. It's negative where the step releases energy. The surface after was relaxed from this path's end, and may not be in its lowest form.", "eV": {"r²SCAN+rVV10": 0.37, "CCSD(T) on a cluster": null, "HSE06-D3(BJ)": 0.33, "rev-vdW-DF2": 0.33, "RPBE": 0.05, "ωB97M-V": 0.32, "r²SCAN+rVV10 on a finer k-mesh": 0.37, "r²SCAN+rVV10 in VASP": 0.38}, "agreement": "The slab's 4 methods with dispersion agree on the sign, and span 0.05 eV, or 14% of r²SCAN+rVV10's value. RPBE, without dispersion, has the same sign as r²SCAN+rVV10."}, {"quantity": "reaction energy to the lowest product found", "definition": "The same equation's energy, to the lowest product of a separate search over sites and conformers, which a learned potential proposed and DFT relaxed. No path to that product was calculated. This case's series take this value. Its route or site, before it relaxed: at the grafted V, with the molecule's proton passed on by an OH bonded to one Si. In it O104 is bonded to H137 and Si81; V112 is bonded to O113, O117, O136 and O98; O136 is bonded to H138 and V112; H137 is bonded to O104.", "eV": {"r²SCAN+rVV10": 0.28, "HSE06-D3(BJ)": 0.28, "rev-vdW-DF2": 0.27, "RPBE": -0.02, "ωB97M-V": 0.25, "r²SCAN+rVV10 on a finer k-mesh": 0.28, "r²SCAN+rVV10 in VASP": 0.28}, "agreement": "The slab's 4 methods with dispersion agree on the sign, and span 0.03 eV, or 11% of r²SCAN+rVV10's value."}, {"quantity": "reaction energy before anything leaves", "definition": "The energy of the path's end less that of the reactants apart.", "eV": {"r²SCAN+rVV10": -0.48, "CCSD(T) on a cluster": null, "HSE06-D3(BJ)": -0.5, "rev-vdW-DF2": -0.47, "RPBE": -0.11, "ωB97M-V": -0.49, "r²SCAN+rVV10 on a finer k-mesh": -0.48, "r²SCAN+rVV10 in VASP": -0.49}, "agreement": "The slab's 4 methods with dispersion agree on the sign, and span 0.03 eV, or 6% of r²SCAN+rVV10's value. RPBE, without dispersion, has the same sign as r²SCAN+rVV10.", "zero_point_term_to_add_eV": {"r²SCAN+rVV10": 0.14}}, {"quantity": "desorption energy of what leaves", "definition": "The energy of the products apart less that of the path's end. It includes the surface's relaxation afterwards, and no barrier to it was searched for.", "eV": {"r²SCAN+rVV10": 0.85, "CCSD(T) on a cluster": null, "HSE06-D3(BJ)": 0.84, "rev-vdW-DF2": 0.8, "RPBE": 0.16, "ωB97M-V": 0.82, "r²SCAN+rVV10 on a finer k-mesh": 0.85, "r²SCAN+rVV10 in VASP": 0.87}, "agreement": "The slab's 4 methods with dispersion agree on the sign, and span 0.05 eV, or 6% of r²SCAN+rVV10's value. RPBE, without dispersion, has the same sign as r²SCAN+rVV10."}], "rate_constants": {"about": "log₁₀ of rates in s⁻¹ over one saddle at one site, by harmonic transition-state theory. Each takes its method's energies, and r²SCAN+rVV10's quantum vibrations of the atoms that the zero-point terms cover, with those under 50 cm⁻¹ raised to that. The spread is that of the methods with dispersion. It isn't the whole error, since tunnelling, other paths, anharmonic motion and the other atoms' entropy are left out. None is given where a barrier is too low for the theory, or from a molecule that the method binds by under 3kT. They haven't been checked against measurements, and aren't rates of growth or etching.", "tables": [{"of": "From the gas over the saddle. It's for a free site and an ideal gas at 1 Torr, and holds while adsorbed molecules mostly desorb again. None is given where they would mostly fill the site. The products lie above this saddle, so the whole step can be far slower.", "rates": [{"celsius": 100, "log10_per_second": {"r²SCAN+rVV10": 1.7, "HSE06-D3(BJ)": -0.8, "rev-vdW-DF2": 0.5, "RPBE": -9.5, "ωB97M-V": -0.6}, "spread_in_decades": 2.5}, {"celsius": 200, "log10_per_second": {"r²SCAN+rVV10": 1.5, "HSE06-D3(BJ)": -0.5, "rev-vdW-DF2": 0.5, "RPBE": -7.4, "ωB97M-V": -0.3}, "spread_in_decades": 2.0}, {"celsius": 300, "log10_per_second": {"r²SCAN+rVV10": 1.3, "HSE06-D3(BJ)": -0.3, "rev-vdW-DF2": 0.5, "RPBE": -6.0, "ωB97M-V": -0.2}, "spread_in_decades": 1.6}, {"celsius": 400, "log10_per_second": {"r²SCAN+rVV10": 1.2, "HSE06-D3(BJ)": -0.2, "rev-vdW-DF2": 0.6, "RPBE": -5.0, "ωB97M-V": 0.0}, "spread_in_decades": 1.4}]}, {"of": "From the adsorbed complex over the saddle. The molecule can desorb instead, so this doesn't rank gases by how readily they react. The products lie above this saddle, so the whole step can be far slower.", "rates": [{"celsius": 100, "log10_per_second": {"r²SCAN+rVV10": 4.3, "HSE06-D3(BJ)": 1.7, "rev-vdW-DF2": 3.4, "RPBE": -2.4, "ωB97M-V": 2.1}, "spread_in_decades": 2.6}, {"celsius": 200, "log10_per_second": {"r²SCAN+rVV10": 5.7, "HSE06-D3(BJ)": 3.7, "rev-vdW-DF2": 5.1, "RPBE": 0.5, "ωB97M-V": 4.1}, "spread_in_decades": 2.0}, {"celsius": 300, "log10_per_second": {"r²SCAN+rVV10": 6.7, "HSE06-D3(BJ)": 5.0, "rev-vdW-DF2": 6.1, "RPBE": 2.3, "ωB97M-V": 5.3}, "spread_in_decades": 1.7}, {"celsius": 400, "log10_per_second": {"r²SCAN+rVV10": 7.4, "HSE06-D3(BJ)": 5.9, "rev-vdW-DF2": 6.9, "RPBE": 3.6, "ωB97M-V": 6.2}, "spread_in_decades": 1.5}]}, {"of": "Backwards from the path's end over the saddle. The molecule can desorb instead, so this doesn't rank gases by how readily they react.", "rates": [{"celsius": 100, "log10_per_second": {"r²SCAN+rVV10": 7.8, "HSE06-D3(BJ)": 4.9, "rev-vdW-DF2": 6.7, "RPBE": 1.5, "ωB97M-V": 5.2}, "spread_in_decades": 2.9}, {"celsius": 200, "log10_per_second": {"r²SCAN+rVV10": 8.7, "HSE06-D3(BJ)": 6.4, "rev-vdW-DF2": 7.9, "RPBE": 3.7, "ωB97M-V": 6.7}, "spread_in_decades": 2.3}, {"celsius": 300, "log10_per_second": {"r²SCAN+rVV10": 9.3, "HSE06-D3(BJ)": 7.4, "rev-vdW-DF2": 8.6, "RPBE": null, "ωB97M-V": 7.6}, "spread_in_decades": 1.9}, {"celsius": 400, "log10_per_second": {"r²SCAN+rVV10": 9.7, "HSE06-D3(BJ)": 8.1, "rev-vdW-DF2": 9.1, "RPBE": null, "ωB97M-V": 8.3}, "spread_in_decades": 1.6}]}]}, "notes": ["The search met a form of the surface 0.04 eV below the one that it began from, and energies count from the lower. A state that doesn't share that form may be too high by about as much.", "CCSD(T) on a cluster gave no energy for the surface before the step, the saddle and the surface after the step. Its T₁ diagnostic of 0.026 is too large for one reference to be trusted."], "states": {"about": "All of these are r²SCAN+rVV10's, unless a key names another method. An atom's number is its place in the cell, and a bonded neighbour is any atom within about 1.3 times the sum of the covalent radii, which at a saddle can be a mere contact. Energies count from the surface before the step, with any arriving gas far away. An imaginary wavenumber is from DFT's curvature along a direction that the optimiser's model gave, so its size is a lower limit. Stiff vibrations are the harmonic ones above 1300 cm⁻¹, of the atoms around the reacting bonds alone. A slab's gap and edges are those of the whole thin slab at its k-points, surface states and underside included, so they aren't the material's own. Where a molecule has no bound empty level, its LUMO is a state of its box. The dipole is the whole cell's, and is positive where its positive end is on top.", "in_order": [{"state": "the surface before the step", "is": "a minimum", "lengths_Å": {"H108–O128": 2.44, "O104–H108": 0.96, "V112–O128": 1.75}, "stiff_vibrations_per_cm": [1353, 3047, 3792], "bonded_neighbours_Å": {"O104": "H108 0.96, Si81 1.63", "H108": "O104 0.96", "V112": "O113 1.61, O117 1.73, O128 1.75, O98 1.77", "O128": "C126 1.45, V112 1.75"}, "bader_charges_e": {"O104": -1.45, "H108": 0.62, "V112": 2.27, "O128": -1.06}, "gap_eV": {"r²SCAN+rVV10": 3.95, "HSE06-D3(BJ)": 5.15}, "band_edges_from_the_vacuum_eV": {"r²SCAN+rVV10": {"highest_filled": -7.34, "lowest_empty": -3.39}, "HSE06-D3(BJ)": {"highest_filled": -8.12, "lowest_empty": -2.97}}, "dipole_e_Å": 0.5}, {"state": "the arriving gas", "is": "a molecule of H₂O", "lengths_Å": {"O136–H137": 0.96}, "stiff_vibrations_per_cm": [1642, 3811, 3913], "bonded_neighbours_Å": {"O136": "H137 0.96, H138 0.96", "H137": "O136 0.96"}, "bader_charges_e": {"O136": -1.13, "H137": 0.57}, "homo_lumo_gap_eV": {"r²SCAN+rVV10": 7.22, "HSE06-D3(BJ)": 7.97}}, {"state": "the adsorbed complex", "is": "a minimum off the path, the lowest that was found with the gas whole, which may lie at another site", "energy_eV": -0.69, "lengths_Å": {"O136–H137": 0.99, "H137–O105": 1.71, "O136–H103": 1.76}, "stiff_vibrations_per_cm": [1305, 1361, 1668, 3061, 3332, 3782, 3859], "bonded_neighbours_Å": {"H103": "O100 0.97", "O105": "H109 0.98, Si82 1.63", "O136": "H138 0.96, H137 0.99", "H137": "O136 0.99"}, "bader_charges_e": {"H103": 0.65, "O105": -1.49, "O136": -1.22, "H137": 0.65, "sum over the atoms from the gas": 0.02}, "gap_eV": {"r²SCAN+rVV10": 4.07, "HSE06-D3(BJ)": 5.28}, "dipole_e_Å": 0.66}, {"state": "the path's start", "is": "a minimum", "energy_eV": -0.42, "lengths_Å": {"V112–O136": 2.36, "H137–O104": 2.43, "H108–O128": 1.75, "O136–H137": 0.97, "O104–H108": 0.98, "V112–O128": 1.8}}, {"state": "the saddle", "is": "a saddle", "energy_eV": -0.05, "lengths_Å": {"V112–O136": 2.03, "H137–O104": 1.44, "H108–O128": 1.14, "O136–H137": 1.04, "O104–H108": 1.27, "V112–O128": 2.04}, "angles_deg": {"H137–O136–V112": 111, "O128–V112–O136": 79, "O136–H137–O104": 160, "H108–O104–H137": 79, "O104–H108–O128": 167, "V112–O128–H108": 108}, "imaginary_wavenumber_per_cm": 295, "stiff_vibrations_per_cm": [1305, 1363, 1385, 1550, 1715, 2378, 3031, 3689], "bonded_neighbours_Å": {"O104": "Si81 1.59", "H108": "O128 1.14", "V112": "O113 1.58, O117 1.76, O98 1.79, O136 2.03, O128 2.04", "O128": "H108 1.14, C126 1.45, V112 2.04", "O136": "H138 0.97, H137 1.04, V112 2.03", "H137": "O136 1.04"}, "bader_charges_e": {"O104": -1.53, "H108": 0.64, "V112": 2.28, "O128": -1.18, "O136": -1.24, "H137": 0.67}, "gap_eV": {"r²SCAN+rVV10": 3.2, "HSE06-D3(BJ)": 4.45}, "dipole_e_Å": 0.3}, {"state": "the path's end", "is": "a minimum", "energy_eV": -0.48, "lengths_Å": {"V112–O136": 1.8, "H137–O104": 0.98, "H108–O128": 0.97, "O136–H137": 1.67, "O104–H108": 1.95, "V112–O128": 3.63}, "stiff_vibrations_per_cm": [1307, 1445, 3035, 3290, 3457, 3609], "bonded_neighbours_Å": {"O104": "H137 0.98, Si81 1.61", "H108": "O128 0.97", "V112": "O113 1.57, O117 1.73, O136 1.80, O98 1.80", "O128": "H108 0.97, C126 1.44", "O136": "H138 0.98, V112 1.80", "H137": "O104 0.98"}, "bader_charges_e": {"O104": -1.5, "H108": 0.6, "V112": 2.25, "O128": -1.16, "O136": -1.18, "H137": 0.66}, "gap_eV": {"r²SCAN+rVV10": 3.38, "HSE06-D3(BJ)": 4.75}, "dipole_e_Å": 0.1}, {"state": "the surface after the step", "is": "a minimum", "lengths_Å": {"V112–O136": 1.79, "H137–O104": 0.98, "O136–H137": 1.71}, "stiff_vibrations_per_cm": [3442, 3487], "bonded_neighbours_Å": {"O104": "H137 0.98, Si81 1.60", "V112": "O113 1.58, O117 1.73, O136 1.79, O98 1.80", "O136": "H138 0.98, V112 1.79", "H137": "O104 0.98"}, "bader_charges_e": {"O104": -1.5, "V112": 2.25, "O136": -1.16, "H137": 0.65}, "gap_eV": {"r²SCAN+rVV10": 4.38, "HSE06-D3(BJ)": 5.62}, "band_edges_from_the_vacuum_eV": {"r²SCAN+rVV10": {"highest_filled": -7.95, "lowest_empty": -3.57}, "HSE06-D3(BJ)": {"highest_filled": -8.72, "lowest_empty": -3.1}}, "dipole_e_Å": -0.05}, {"state": "the leaving gas", "is": "a molecule of C₃H₈O", "lengths_Å": {"H108–O128": 0.96}, "stiff_vibrations_per_cm": [1340, 1390, 2952, 3809], "bonded_neighbours_Å": {"H108": "O128 0.96", "O128": "H108 0.96, C126 1.43"}, "bader_charges_e": {"H108": 0.55, "O128": -1.11}, "homo_lumo_gap_eV": {"r²SCAN+rVV10": 6.3, "HSE06-D3(BJ)": 6.89}}]}, "structures": {"about": "Positions in Å of the reacting groups and the atoms that hold them, with the vacuum along +z. The slab is periodic in its plane, so two bonded atoms may be printed a cell apart. The minima and saddles are r²SCAN+rVV10's.", "the path's start": "Si81 5.10 12.25 12.78; O98 1.36 11.27 13.79; O104 4.98 11.44 14.17; H108 4.40 11.75 14.89; V112 1.60 11.47 15.55; O113 0.63 12.70 15.87; O117 0.87 10.22 16.55; C125 4.30 14.34 15.74; C126 3.40 13.51 16.64; C127 4.00 13.27 18.01; O128 3.16 12.23 16.03; H129 4.44 15.33 16.18; H130 3.86 14.47 14.75; H131 5.28 13.87 15.63; H132 2.42 14.01 16.74; H133 4.17 14.22 18.52; H134 3.33 12.67 18.62; H135 4.95 12.75 17.92; O136 3.07 9.64 15.37; H137 3.74 9.42 14.70; H138 2.60 8.82 15.56", "the saddle": "Si81 5.10 12.33 12.84; O98 1.16 11.27 13.83; O104 4.90 11.78 14.32; H108 3.89 12.31 14.90; V112 1.79 10.82 15.44; O113 0.90 11.39 16.61; O117 1.34 9.12 15.52; C125 3.96 14.56 16.20; C126 3.20 13.31 16.63; C127 3.97 12.50 17.65; O128 2.92 12.52 15.45; H129 4.14 15.20 17.06; H130 3.40 15.13 15.46; H131 4.93 14.28 15.77; H132 2.22 13.58 17.04; H133 4.17 13.10 18.54; H134 3.41 11.62 17.96; H135 4.93 12.17 17.23; O136 3.66 10.04 15.51; H137 4.33 10.63 14.97; H138 3.74 9.13 15.18", "the path's end": "Si81 5.11 12.34 12.83; O98 1.29 11.12 13.91; O104 4.97 11.87 14.36; H108 3.60 13.09 15.02; V112 1.79 10.20 15.37; O113 1.53 11.07 16.66; O117 0.84 8.76 15.51; C125 4.68 15.32 15.77; C126 3.65 14.43 16.45; C127 4.27 13.52 17.50; O128 2.95 13.65 15.48; H129 5.18 15.97 16.49; H130 4.20 15.95 15.02; H131 5.44 14.71 15.28; H132 2.88 15.05 16.91; H133 4.73 14.10 18.29; H134 3.51 12.87 17.93; H135 5.04 12.89 17.04; O136 3.54 9.83 15.29; H137 4.48 11.07 14.66; H138 3.89 9.06 14.78"}, "run_times": ["search for the lowest product with the learned potential PET-MAD and D3(BJ), 2 runs (138 to 147 atoms): 551 to 604 s each on 16 vCPUs (AMD EPYC, Intel Xeon).", "first guesses at the step's saddles with the learned potential PET-MAD and D3(BJ), 2 runs (138 to 147 atoms): 536 to 658 s each on 16 vCPUs (AMD EPYC).", "relaxations with a learned potential, and not DFT, 3 runs (126 to 138 atoms): 36 to 53 s each on one shared H100.", "checks of the proposed structures with the learned potential PET-MAD and D3(BJ), 3 runs (138 to 147 atoms): 86 to 1,327 s each on 8 vCPUs (AMD EPYC, Intel Xeon).", "r²SCAN+rVV10 relaxation in our DFT code, with the learned potential PET-MAD choosing the steps, 17 runs (112 to 138 atoms): 32 to 304 s each on 16 vCPUs (AMD EPYC, Intel Xeon).", "r²SCAN+rVV10 single point in our DFT code, with a search for lower electronic states, 22 runs (112 to 138 atoms): 43 to 267 s each on 16 vCPUs (AMD EPYC, AMD EPYC 9R45, Intel Xeon, Intel Xeon 6975P-C).", "r²SCAN+rVV10 relaxation of a molecule in our DFT code, with the learned potential PET-MAD choosing the steps (35 atoms): 56 s on 16 vCPUs (Intel Xeon).", "r²SCAN+rVV10 single point of a molecule in our DFT code, with a search for lower electronic states (35 atoms): 51 s on 16 vCPUs (AMD EPYC).", "search for the step's paths with the learned potential PET-MAD and D3(BJ) (138 atoms): 5,019 s on 16 vCPUs (AMD EPYC).", "searches for saddles and their ends with a learned potential, and not DFT, 3 runs (138 atoms): 41 to 222 s each on one shared H100.", "r²SCAN+rVV10 relaxation of a molecule in our DFT code, with the learned potential PET-MAD choosing the steps, 3 runs (3 to 12 atoms): 12 to 38 s each on 8 vCPUs (AMD EPYC).", "r²SCAN+rVV10 single point of a molecule in our DFT code, with a search for lower electronic states, 5 runs (3 to 12 atoms): 15 to 38 s each on 8 vCPUs (AMD EPYC, Intel Xeon).", "r²SCAN+rVV10 search for saddles and their ends in our DFT code, with the learned potential PET-MAD choosing the steps (138 atoms): 1,624 s on 16 vCPUs (AMD EPYC).", "rev-vdW-DF2 single point in our DFT code, with a search for lower electronic states, 2 runs (126 to 135 atoms): 68 to 160 s each on 16 vCPUs (Intel Xeon).", "RPBE single point in our DFT code, with a search for lower electronic states, 2 runs (126 to 135 atoms): 40 to 56 s each on 16 vCPUs (AMD EPYC, Intel Xeon Platinum 8488C).", "HSE06-D3(BJ) single point in our DFT code, with a search for lower electronic states, 2 runs (126 to 135 atoms): 15 to 21 s each on one H100.", "ωB97M-V single point in our DFT code, with a search for lower electronic states, 2 runs (126 to 135 atoms): 44 to 46 s each on one H100.", "rev-vdW-DF2 single point of a molecule in our DFT code, with a search for lower electronic states, 2 runs (3 to 12 atoms): 11 to 29 s each on 8 vCPUs (AMD EPYC).", "RPBE single point of a molecule in our DFT code, with a search for lower electronic states, 2 runs (3 to 12 atoms): 6 to 12 s each on 8 vCPUs (AMD EPYC).", "HSE06-D3(BJ) single point of a molecule in our DFT code, with a search for lower electronic states, 2 runs (3 to 12 atoms): 12 to 29 s each on 8 vCPUs (AMD EPYC).", "ωB97M-V single point of a molecule in our DFT code, with a search for lower electronic states, 2 runs (3 to 12 atoms): 34 to 73 s each on 8 vCPUs (AMD EPYC).", "rev-vdW-DF2 single points on 4 structures in our DFT code, with a search for lower electronic states (138 atoms): 239 s on 16 vCPUs (AMD EPYC).", "RPBE single points on 4 structures in our DFT code, with a search for lower electronic states (138 atoms): 113 s on 16 vCPUs (AMD EPYC).", "HSE06-D3(BJ) single points on 4 structures in our DFT code, with a search for lower electronic states (138 atoms): 99 s on one H100.", "ωB97M-V single points on 4 structures in our DFT code, with a search for lower electronic states (138 atoms): 230 s on one H100.", "r²SCAN+rVV10 single points on 4 structures in our DFT code, with a search for lower electronic states (138 atoms): 1,136 s on 16 vCPUs (Intel Xeon 6975P-C).", "r²SCAN+rVV10 force constants by finite differences in our DFT code, 5 runs (126 to 138 atoms): 636 to 2,117 s each on 16 vCPUs (AMD EPYC, Intel Xeon).", "r²SCAN+rVV10 force constants by finite differences in our DFT code, 2 runs (3 to 12 atoms): 35 to 96 s each on 8 vCPUs (AMD EPYC).", "single points of a molecule or a capped cluster in HSE06-D3(BJ), ωB97M-V, r²SCAN+rVV10, in a triple-zeta basis, in our DFT code, 7 runs (3 to 26 atoms): 4 to 33 s each on 8 vCPUs (AMD EPYC, AMD EPYC 9755).", "CCSD(T) of a molecule or a capped cluster in a triple-zeta basis, with MP2 in a quadruple-zeta one, in our DFT code, 4 runs (23 to 26 atoms): 115 to 468 s each on 32 vCPUs (AMD EPYC, AMD EPYC 9755).", "CCSD(T) of a molecule or a capped cluster in a triple-zeta basis, with MP2 in a quadruple-zeta one, in our DFT code, 2 runs (3 to 12 atoms): 4 to 30 s each on 8 vCPUs (AMD EPYC, AMD EPYC 9755).", "CCSD(T) of a molecule or a capped cluster in a triple-zeta basis, with MP2 in a quadruple-zeta one, in our DFT code (14 atoms): 46 s on 16 vCPUs (AMD EPYC)."]}